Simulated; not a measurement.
{"material": "amorphous SiO₂/largely crystalline HfO₂ with an oxide layer of 75% Nb and 25% La", "family": "dipole layers between amorphous silica and largely crystalline hafnia", "design": {"dopant": "Nb", "codopant": "La", "share": 25}, "added_cations_1e14_per_cm2": {"La": 1.81, "Nb": 5.44}, "method": "Learned potentials made this structure. NEP89 quenched the two films, and PET-MAD relaxed them, and then, with every mass set to 25 u, melted the middle of the stack at 5000 K, held it at 3200 K for 4.5 ps, cooled it to 1400 K in 9 ps and then to 100 K, and relaxed it. r²SCAN at 500 eV (PAW, Γ point, dipole correction) then relaxed it for up to 12 steps, towards 0.12 eV/Å. Atoms tagged 0 stayed where the potentials put them, and those tagged 2 moved as one body. The undoped stacks' and crystalline oxides' values were calculated beforehand in the DFT code, with the same PAW files. A threshold shift is the vacuum step of a blank, which is the same stack with a layer of HfO₂, less this stack's.", "check_against_measurements": "This method missed its check: for six elements, differences between mean shifts were 0.32 V off, where 0.25 was allowed and predicting no change gives 0.44. That supports a large change's direction, and not its size. The other quantities are unchecked. No measured shift was compared for Nb.", "limits": "There is no silicon channel, gate metal or fixed charge, and the layer was put at the interface by hand. The potentials have no explicit long-range electrostatics. PET-MAD's energies favour large dipoles more than r²SCAN's do, so it probably exaggerates differences between layers. The slab's free faces can set its gap. The melt's height is fixed by an assumed volume for each oxide, which the added thickness mostly repeats.", "note": "This is one small glass. Its step scatters from glass to glass by 0.6 to 1.2 V, depending on the layer, so only the mean of many is a prediction. A state's shares are as the DFT code divides it among the atoms, and another division would give other shares.", "zero_of_the_shifts": "The blank only adds HfO₂ to HfO₂, which should shift nothing, yet its vacuum step lies 0.26 ± 0.05 V from that of the stack with no layer, for an unknown cause. So the zero of these shifts is unsure by about that much, and those from the blank were mostly more negative than the measured ones. This layer's mean shift is negative from the blank and positive from the stack with no layer, so the calculation doesn't show which way it moves a threshold.", "threshold_shift_of_all_cells_V": {"mean": -0.256, "standard_error": 0.071, "cells": 127, "mean_from_the_stack_with_no_layer": 0.009}, "r2SCAN": {"vacuum_step_hafnia_less_silica_eV": 1.034, "slab_gap_eV": 2.152, "highest_filled_state_shares": {"O": 0.95, "Si": 0.0, "Hf": 0.05, "Nb": 0.0, "La": 0.0}, "lowest_empty_state_shares": {"O": 0.32, "Si": 0.03, "Hf": 0.0, "Nb": 0.65, "La": 0.0}, "threshold_shift_V": -1.488, "largest_force_left_eV_per_angstrom": 0.104, "dopants": {"La": {"effective_coordination_number": 4.89, "oxygen_bond_angstrom": 2.359, "share_of_its_oxygens_on_Si": 0.18, "share_of_its_oxygens_on_Hf": 0.64}, "Nb": {"effective_coordination_number": 4.51, "oxygen_bond_angstrom": 1.906, "share_of_its_oxygens_on_Si": 0.31, "share_of_its_oxygens_on_Hf": 0.54}}, "Si_O_Si_bridges": 41, "oxygens_on_one_Si": 14, "O_O_bonds": 0}, "structure_from_the_learned_potentials": {"cell_angstrom": [10.5, 10.5, 30.0], "elements": "O O Si Si Si O O O Si O O Si O O Si O Si O Si Si O O O O O Si O Si O O O O Si O Si Si O O Si O O O O Si O O O O O O Si O O Si O O O O O O Si O Si O Si Si O O O Si Si O O O O O O O Hf O O Hf O Hf O Hf Hf O Hf O Hf Hf O O Hf O O O Hf O O O O O O Hf O O Hf O O Hf O O Hf O Hf O Hf O Hf Hf Hf O Hf O Hf O O O Hf O O O O O O O O O Hf O O Hf Nb O O La O O O O O Nb La O O O O O O Nb O Nb Nb O Nb O O O", "tags": "11100011100110011011101000011110000000100010011110101111001111101011100022111121112122111221121122212221122111211111211112212211121212112211111211111111111111111111111111", "positions_angstrom": [[3.766, 8.925, 10.161], [5.06, 3.634, 13.014], [0.913, 6.647, 10.819], [5.177, 0.056, 6.945], [10.236, 8.836, 7.331], [8.065, 0.122, 8.644], [2.326, 3.867, 12.545], [10.256, 1.083, 9.748], [6.29, 9.283, 16.14], [1.141, 4.42, 7.725], [4.697, 5.555, 5.764], [1.031, 3.686, 11.617], [2.91, 9.392, 12.656], [2.021, 5.082, 5.36], [1.091, 3.98, 6.158], [7.507, 7.242, 11.806], [3.411, 8.264, 11.629], [6.965, 6.523, 6.908], [9.285, 10.303, 9.615], [4.844, 4.636, 9.578], [1.161, 6.613, 9.23], [5.476, 10.496, 8.508], [8.313, 6.963, 9.341], [4.266, 1.364, 6.546], [8.49, 2.088, 6.915], [3.159, 6.142, 5.89], [2.283, 10.496, 5.574], [5.196, 9.659, 9.852], [0.583, 5.125, 11.104], [1.453, 2.791, 10.306], [5.6, 5.75, 10.486], [9.384, 10.019, 6.535], [2.674, 8.983, 6.088], [4.204, 9.258, 6.666], [2.622, 1.268, 6.558], [8.585, 3.684, 6.572], [8.774, 4.814, 7.752], [2.877, 6.382, 7.477], [1.393, 1.312, 9.6], [6.706, 0.15, 6.339], [2.934, 7.616, 5.206], [1.292, 8.655, 6.92], [7.635, 4.232, 13.055], [8.154, 0.487, 7.066], [1.854, 2.555, 5.98], [8.648, 9.483, 10.876], [3.23, 4.846, 9.502], [6.91, 8.372, 14.877], [5.042, 3.152, 10.256], [9.471, 7.399, 7.138], [2.269, 0.332, 12.286], [7.084, 4.106, 5.981], [3.982, 6.02, 14.72], [9.218, 4.229, 13.517], [6.186, 8.374, 9.999], [4.792, 8.659, 16.468], [10.009, 3.853, 5.725], [5.543, 4.683, 8.128], [2.256, 7.145, 11.552], [10.125, 7.49, 11.252], [8.64, 7.795, 10.719], [4.815, 7.598, 12.136], [6.503, 3.262, 13.664], [2.164, 1.002, 8.118], [6.002, 7.179, 11.119], [2.068, 5.464, 8.541], [10.143, 3.324, 12.444], [2.095, 0.323, 10.651], [5.447, 0.311, 10.979], [8.352, 6.4, 7.77], [6.032, 5.204, 6.654], [10.206, 9.215, 8.912], [9.411, 3.208, 23.149], [1.905, 10.069, 22.53], [9.823, 1.561, 21.168], [9.801, 10.298, 19.078], [9.442, 5.811, 13.749], [6.219, 6.202, 16.845], [3.348, 8.469, 22.979], [0.76, 5.896, 19.17], [7.72, 3.798, 21.069], [4.266, 6.692, 16.567], [9.989, 8.552, 24.794], [5.96, 3.607, 22.041], [1.936, 1.474, 24.455], [3.116, 1.432, 22.792], [4.541, 1.436, 16.224], [5.022, 5.558, 22.019], [3.487, 1.63, 19.382], [4.165, 3.251, 22.945], [8.722, 1.29, 22.944], [0.708, 10.413, 20.703], [6.094, 8.98, 20.193], [6.846, 4.625, 23.69], [5.952, 10.394, 21.864], [4.433, 6.317, 19.191], [9.802, 6.902, 22.908], [7.248, 7.616, 24.72], [5.973, 6.489, 23.769], [6.479, 3.039, 15.258], [9.916, 10.044, 22.654], [1.54, 3.424, 22.656], [2.017, 8.52, 24.609], [6.702, 1.85, 22.622], [4.712, 2.668, 17.866], [0.662, 6.795, 24.369], [1.759, 6.684, 22.67], [7.425, 0.623, 20.405], [8.509, 2.408, 19.863], [2.549, 5.101, 20.905], [1.928, 4.9, 24.678], [7.902, 9.414, 19.371], [1.963, 1.632, 21.025], [2.031, 0.054, 19.071], [2.722, 9.631, 17.295], [6.999, 3.935, 17.944], [8.755, 5.112, 22.91], [8.832, 7.071, 16.241], [1.058, 3.708, 20.628], [8.902, 0.8, 15.703], [2.477, 6.833, 19.697], [3.059, 5.045, 22.97], [0.548, 3.257, 24.35], [2.704, 7.597, 17.668], [8.418, 8.412, 23.315], [9.931, 1.292, 24.637], [5.604, 7.088, 20.732], [10.035, 5.076, 21.299], [4.505, 1.094, 21.024], [7.415, 10.206, 23.313], [9.962, 6.973, 20.534], [9.952, 5.083, 24.69], [0.513, 1.958, 17.004], [5.432, 8.26, 22.532], [7.402, 6.69, 22.201], [3.567, 7.92, 21.009], [3.977, 6.636, 24.03], [4.343, 10.393, 23.217], [7.263, 9.23, 17.444], [0.97, 8.291, 20.365], [8.134, 2.885, 16.456], [6.739, 5.837, 19.417], [9.077, 4.638, 16.977], [0.723, 10.142, 24.243], [3.057, 4.408, 14.267], [6.702, 1.816, 12.829], [3.051, 0.277, 15.728], [1.044, 4.26, 17.333], [8.316, 1.624, 17.973], [8.765, 7.224, 18.87], [1.509, 4.803, 15.067], [9.256, 3.169, 14.738], [2.26, 3.199, 19.028], [8.572, 7.453, 14.513], [9.277, 0.708, 13.509], [9.55, 8.859, 13.996], [10.112, 3.349, 19.225], [4.236, 0.323, 17.986], [0.73, 9.627, 16.722], [3.588, 2.956, 15.22], [4.969, 3.599, 20.177], [7.854, 5.925, 17.775], [3.692, 4.921, 17.331], [10.064, 0.463, 17.19], [5.186, 4.46, 18.564], [8.721, 8.558, 21.043], [5.065, 1.995, 11.758], [6.072, 0.307, 15.632], [0.925, 0.736, 13.001], [3.5, 1.41, 12.532]]}, "structure_after_r2SCAN": {"cell_angstrom": [10.5, 10.5, 30.0], "elements": "O O Si Si Si O O O Si O O Si O O Si O Si O Si Si O O O O O Si O Si O O O O Si O Si Si O O Si O O O O Si O O O O O O Si O O Si O O O O O O Si O Si O Si Si O O O Si Si O O O O O O O Hf O O Hf O Hf O Hf Hf O Hf O Hf Hf O O Hf O O O Hf O O O O O O Hf O O Hf O O Hf O O Hf O Hf O Hf O Hf Hf Hf O Hf O Hf O O O Hf O O O O O O O O O Hf O O Hf Nb O O La O O O O O Nb La O O O O O O Nb O Nb Nb O Nb O O O", "tags": "11100011100110011011101000011110000000100010011110101111001111101011100022111121112122111221121122212221122111211111211112212211121212112211111211111111111111111111111111", "positions_angstrom": [[3.777, 8.858, 10.111], [5.223, 3.327, 13.154], [0.94, 6.559, 10.86], [5.177, 0.056, 6.945], [10.236, 8.836, 7.331], [8.065, 0.122, 8.644], [2.46, 3.774, 12.641], [10.256, 1.089, 9.715], [6.656, 8.749, 16.393], [1.141, 4.42, 7.725], [4.697, 5.555, 5.764], [1.171, 3.596, 11.703], [2.981, 9.326, 12.634], [2.021, 5.082, 5.36], [1.091, 3.98, 6.158], [7.518, 7.175, 11.75], [3.449, 8.207, 11.594], [6.965, 6.523, 6.908], [9.288, 10.299, 9.624], [4.85, 4.583, 9.586], [1.133, 6.56, 9.257], [5.476, 10.496, 8.508], [8.341, 6.936, 9.325], [4.266, 1.364, 6.546], [8.49, 2.088, 6.915], [3.159, 6.142, 5.89], [2.283, 10.496, 5.574], [5.21, 9.596, 9.826], [0.705, 5.029, 11.17], [1.568, 2.709, 10.363], [5.617, 5.687, 10.485], [9.384, 10.019, 6.535], [2.674, 8.983, 6.088], [4.204, 9.258, 6.666], [2.622, 1.268, 6.558], [8.585, 3.684, 6.572], [8.774, 4.814, 7.752], [2.877, 6.382, 7.477], [1.404, 1.27, 9.621], [6.706, 0.15, 6.339], [2.934, 7.616, 5.206], [1.292, 8.655, 6.92], [7.777, 3.864, 13.223], [8.154, 0.487, 7.066], [1.854, 2.555, 5.98], [8.683, 9.429, 10.874], [3.24, 4.82, 9.472], [7.301, 7.869, 15.113], [5.066, 3.109, 10.272], [9.471, 7.399, 7.138], [2.286, 0.227, 12.246], [7.084, 4.106, 5.981], [4.211, 5.481, 14.986], [9.37, 3.82, 13.64], [6.189, 8.3, 9.921], [5.176, 8.079, 16.678], [10.009, 3.853, 5.725], [5.543, 4.683, 8.128], [2.289, 7.103, 11.532], [10.133, 7.389, 11.276], [8.668, 7.734, 10.722], [4.854, 7.56, 12.098], [6.665, 2.838, 13.772], [2.164, 1.002, 8.118], [6.028, 7.128, 11.079], [2.068, 5.464, 8.541], [10.293, 3.14, 12.457], [2.034, 0.183, 10.618], [5.489, 0.203, 10.973], [8.352, 6.4, 7.77], [6.032, 5.204, 6.654], [10.206, 9.215, 8.912], [9.926, 2.472, 23.361], [2.42, 9.332, 22.742], [10.421, 0.867, 21.416], [10.209, 9.776, 19.27], [9.628, 5.386, 13.938], [6.679, 5.777, 16.991], [3.862, 7.733, 23.19], [1.198, 5.262, 19.352], [8.194, 2.965, 21.2], [4.663, 6.104, 16.829], [10.504, 7.816, 25.005], [6.475, 2.846, 22.252], [2.45, 0.738, 24.667], [3.631, 0.696, 23.004], [4.848, 0.891, 16.334], [5.539, 4.82, 22.215], [3.987, 0.942, 19.596], [4.68, 2.514, 23.156], [9.237, 0.553, 23.156], [1.218, 9.698, 20.93], [6.612, 8.248, 20.406], [7.361, 3.889, 23.901], [6.467, 9.667, 22.102], [4.895, 5.667, 19.37], [10.317, 6.166, 23.119], [7.763, 6.879, 24.932], [6.488, 5.753, 23.98], [6.699, 2.426, 15.319], [10.431, 9.308, 22.865], [2.055, 2.688, 22.867], [2.531, 7.784, 24.82], [7.201, 1.12, 22.904], [5.06, 2.038, 18.012], [1.177, 6.059, 24.58], [2.274, 5.948, 22.882], [7.978, -0.12, 20.697], [9.072, 1.599, 20.067], [3.016, 4.388, 21.09], [2.443, 4.163, 24.89], [8.401, 8.683, 19.599], [2.506, 0.91, 21.235], [2.502, -0.655, 19.292], [3.118, 9.023, 17.472], [7.207, 3.4, 17.844], [9.27, 4.376, 23.121], [9.316, 6.57, 16.526], [1.552, 2.947, 20.868], [9.252, 0.302, 15.863], [2.927, 6.156, 19.925], [3.574, 4.309, 23.181], [1.062, 2.521, 24.561], [3.14, 6.994, 17.925], [8.933, 7.676, 23.527], [10.446, 0.556, 24.848], [6.085, 6.368, 20.952], [10.51, 4.343, 21.49], [5.043, 0.367, 21.223], [7.93, 9.469, 23.524], [10.416, 6.245, 20.745], [10.467, 4.347, 24.902], [0.982, 1.295, 17.161], [5.947, 7.524, 22.743], [7.92, 5.955, 22.382], [4.069, 7.204, 21.224], [4.492, 5.899, 24.242], [4.858, 9.657, 23.428], [7.673, 8.706, 17.663], [1.427, 7.588, 20.597], [8.404, 2.302, 16.562], [7.175, 5.067, 19.59], [9.435, 3.99, 17.167], [1.238, 9.406, 24.454], [3.243, 3.933, 14.455], [6.77, 1.499, 12.782], [3.403, -0.318, 15.886], [1.445, 3.598, 17.598], [8.715, 1.123, 18.125], [9.151, 6.566, 19.107], [1.706, 4.238, 15.294], [9.416, 2.663, 14.77], [2.73, 2.489, 19.243], [8.981, 7.018, 14.836], [9.37, 0.181, 13.675], [9.904, 8.44, 14.204], [10.619, 2.645, 19.446], [4.641, -0.283, 18.103], [1.087, 9.02, 16.93], [3.825, 2.416, 15.302], [5.412, 2.846, 20.372], [8.228, 5.306, 17.943], [4.075, 4.309, 17.538], [10.438, -0.122, 17.353], [5.542, 3.775, 18.784], [9.242, 7.864, 21.262], [5.119, 1.893, 11.75], [6.432, -0.237, 15.845], [0.957, 0.568, 13.007], [3.499, 1.337, 12.426]]}, "run_times": ["melt and quench of 2 cells with the learned potential PET-MAD, 64 runs (170 atoms): 2,543 to 5,488 s each on 4 vCPUs (AMD EPYC, Intel Xeon).", "r²SCAN relaxation, 128 runs (170 atoms): 110 to 845 s each on 16 vCPUs (AMD EPYC, Intel Xeon).", "HSE06 single point, 4 runs (170 atoms): 463 to 545 s each on 16 vCPUs (AMD EPYC)."]}